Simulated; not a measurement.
{"formula": "Ba2PdAu2", "space_group": "C2/m", "property": "optical response and colour of a metal", "method": {"name": "r²SCAN", "program": "dft", "known_error": "In our tests on 21 metals, its reflectance near 633 nm missed the measured one by 4 percentage points in the median, but by 19 to 28 in copper, TiN and AuAl₂, and in an earlier test by 38 in VN."}, "notes": ["The spectrum is that of independent particles, without local fields or spin–orbit coupling. The free electrons' damping isn't calculated, but taken as 0.1 eV. The transitions between bands are smeared by 0.1 eV, and their lifetimes, which would smooth peaks and dips, are left out.", "A reflectance is a flat surface's at normal incidence, and the colour is that of its mirror reflection in daylight. They and ε are means over polarisations. The film is free-standing and has that mean ε, and the sunlight is AM1.5G. The sphere is far smaller than the wavelength, and a value for a range is a mean over photon energy. The dip is the lowest clear local minimum from 390 to 750 nm, and its place is only rough.", "r²SCAN puts the filled d bands of Au too high, so any transitions from them begin too low, in a true metal by some tenths of an eV.", "The lowest plasmon is taken as the first energy at which ε₁ rises through zero with an ε₂ under 2, or under 5 if that zero is sharp. The strongest peak of energy loss can lie far higher."], "structure": {"cell": {"a": 11.91, "b": 4.566, "c": 12.419, "beta": 117.43}, "sites": [["Ba", "4i", 0.0856, 0, 0.3884], ["Ba", "4i", 0.3059, 0, 0.8648], ["Pd", "4i", 0.4231, 0, 0.1911], ["Au", "4i", 0.0419, 0, 0.9121], ["Au", "4i", 0.3697, 0, 0.3846]], "relaxed_in": "r²SCAN", "starting_structure": "a calculated one from the Alexandria database"}, "values": {"unscreened_plasma_energy_of_free_electrons_eV": 2.88, "least_unscreened_plasma_energy_over_polarisations_eV": 2.43, "polarisation_of_plasmon_and_onset": "in the direction in which the crystal conducts best", "lowest_plasmon_eV": 7.55, "interband_onset_eV": null, "reflectance_percent": {"450 nm": 34, "550 nm": 38, "633 nm": 43, "650 nm": 44}, "permittivity_at_633_nm": {"ε1": -0.1, "ε2": 10}, "dip_in_reflectance": {"wavelength_nm": 430, "reflectance_percent": 33}, "interband_ε2": {"0.5 eV": 27, "0.75 eV": 25, "1 eV": 19, "1.25 eV": 12, "1.5 eV": 12, "2 eV": 9.8, "3 eV": 7.5, "5 eV": 4.5}, "plasmonic_quality_−ε1/ε2_at_633_nm": 0.01, "colour_CIELAB": {"L*": 69, "a*": 1, "b*": 5, "C*": 5}, "sunlight_absorbed_by_an_opaque_piece_percent": 54, "daylight_through_a_10_nm_film_percent": 44, "width_of_hyperbolic_range_eV": 0.0, "absorption_of_a_small_sphere_in_water_um2_per_um3": {"400 to 700 nm": 23, "700 to 1350 nm": 9.3}, "mean_interband_ε2_from_800_to_2500_nm": 19}, "ground_state": {"method": "r²SCAN", "program": "dft", "energy_above_hull_meV_per_atom": 10, "magnetic_order": "none"}, "notes_on_the_results": {"notes": ["The free electrons' plasma energy is 2.88 eV (3.5 along c, 2.6 along b and 2.4 perpendicular to the bc plane). The plasmon is given for light polarised in the direction in which the crystal conducts best. That polarisation's ε₁ first rises through zero at 2.75 eV, but with an ε₂ of 8.2 that is too damped to count as a plasmon. The lowest zero that is sharp, or has little loss, is the plasmon at 7.55 eV.", "For light polarised in the direction in which the crystal conducts best, the ε₂ of the transitions between bands is already over 1 at 0.3 eV, the lowest energy that is looked at, so no onset is given. A clear window, in which it stays under 1 just above the plasmon, is looked for only where the plasmon lies under 5 eV.", "At 633 nm, by axis, ε is −2.7 + 13i at 27° from c, −1.0 + 10i along b and 3.4 + 8.1i at 54° from a. Depending on the polarisation, the reflectance runs from 33 to 51%, a contrast of 18 points.", "The absorption of a small sphere of it in water has no strong, clear peak between 0.5 and 5 eV, but rises to 76 μm² per μm³ by 5 eV. The sphere's plasmon needs ε₁ near −3.5 and a small ε₂.", "From 2.99 eV to 5.97 eV, ε₁ is negative for one polarisation and positive for another, and that is the widest of several such stretches. But to count as hyperbolic it has to be larger in size than ε₂ in both, and no such range is 0.05 eV wide. Within that stretch it comes nearest at 3.40 eV, where ε is −1.8 + 7.2i at 14° from c and 3.3 + 8.3i at 41° from a."]}, "run_times": {"this_property": ["r²SCAN single point with independent-particle optics (10 atoms, 240 k-points, 188 bands, k·p interpolation between the k-points): 74 s on 16 vCPUs (AMD EPYC)."]}}